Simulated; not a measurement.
{"material": "amorphous As₄₃Si₉Te₄₈", "family": "chalcogenide glasses", "design": {"Ge": 0, "As": 43, "Sb": 0, "Si": 9, "Ga": 0, "chalcogens": {"Te": 100}}, "nominal_atomic_percent": {"As": 43, "Si": 9, "Te": 48.0}, "method": "A learned potential (a NEP fitted to r²SCAN-D3) cooled 16 melts of about 400 atoms from 1400 K at 0.5 K/ps in LAMMPS. The melts were cooled under 0.1 GPa, which was then released. The densities and neighbours are the potential's, at 300 K, over the 16 that stayed amorphous. The mean coordination counts an atom's neighbours, which lie within 1.18 times the sum of the covalent radii. The neighbours are counted in the same way. The rest are means over small cells, which the potential quenched faster. r²SCAN-D3 in the DFT code relaxed the atoms without spin, in a cell whose volume the potential had set, and HSE06 was run on the result. A gap lies between a cell's highest filled and lowest empty levels at Γ. The gap without tail states leaves about four orbitals per hundred atoms out of each band. The formation energy is from the elements' crystals, with no correction. The quench is many orders of magnitude faster than any real melt's, and the glass has no hydrogen or pores, so a deposited film may be denser or lighter. This composition may crystallise or unmix when it is really melted. In tests r²SCAN-D3 lowered the potential's resting cells by 20 to 75 meV/atom, so the potential's structures are approximate.", "check_against_measurements": {"summary": "This method's density was compared with 44 bulk chalcogenide glasses. It was 5% low on average and 12% low at worst, and a change between any two was off by 4.4% (root mean square). Between like glasses of one series it did no better than keeping the volume of an atom constant. The error follows the composition, for a reason that is unchecked. Ge–As–Se glasses with at most 25% Ge and at least 60% Se were 6 to 10% too light and GeS₂ 12%, while selenides with 33 to 40% Ge were within 2%, glasses with Ga within about 3%, and tellurides 0 to 5% too light. The number density is the same quantity over the known mean mass, so it has the same errors. No deposited film was compared, and nor was any gap, formation energy or coordination number.", "properties": {"density": {"bar": "met", "least_change_taken_as_resolved": "13%"}, "number density": {"bar": "met", "least_change_taken_as_resolved": "13%"}}}, "density_g_per_cm3": {"mean": 5.012, "standard_error": 0.01}, "atoms_per_nm3": {"mean": 31.442, "standard_error": 0.061}, "mean_coordination": {"mean": 2.692, "standard_error": 0.006}, "formation_energy_ev_per_atom": {"mean": 0.082, "standard_error": 0.003}, "r2scan_gap_ev": {"mean": 0.565, "standard_error": 0.069}, "r2scan_gap_without_tail_states_ev": {"mean": 1.116, "standard_error": 0.017}, "hse06_gap_ev": {"mean": 0.84, "standard_error": 0.09}, "hse06_gap_without_tail_states_ev": {"mean": 1.474, "standard_error": 0.017}, "each_glass_density_g_per_cm3": [5.007, 5.053, 5.032, 4.964, 4.949, 5.0, 5.083, 5.007, 5.032, 5.04, 5.021, 4.949, 4.965, 5.01, 5.026, 5.052], "neighbours": {"As": {"As": {"number": 1.493, "distance_angstrom": 2.513}, "Si": {"number": 0.38, "distance_angstrom": 2.402}, "Te": {"number": 1.176, "distance_angstrom": 2.676}}, "Si": {"As": {"number": 1.816, "distance_angstrom": 2.402}, "Si": {"number": 0.045, "distance_angstrom": 2.357}, "Te": {"number": 2.139, "distance_angstrom": 2.541}}, "Te": {"As": {"number": 1.053, "distance_angstrom": 2.676}, "Si": {"number": 0.401, "distance_angstrom": 2.541}, "Te": {"number": 0.674, "distance_angstrom": 2.896}}}, "small_cells": {"asked": 6, "relaxed": 6, "with_hse06": 6, "whose_relaxation_ended_early": 0, "with_crystalline_order": 0}, "run_times": ["a learned potential's quench at 0.5 K/ps in LAMMPS, 4 melts to a run, 4 runs (400 atoms): 5,514 to 5,578 s each on 4 vCPUs (AMD EPYC).", "a learned potential's quench of 6 small cells in LAMMPS (79 atoms): 197 s on 4 vCPUs (AMD EPYC).", "r²SCAN-D3 relaxation, 6 runs (79 atoms): 157 to 510 s each on 16 vCPUs (AMD EPYC).", "r²SCAN-D3 single point, 6 runs (79 atoms): 9 to 17 s each on 16 vCPUs (AMD EPYC, Intel Xeon).", "HSE06 single point, 6 runs (79 atoms): 27 to 56 s each on 16 vCPUs (AMD EPYC, Intel Xeon)."]}